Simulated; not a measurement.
{"material": "Fm-3m NiSi₂(110) on I-4 Ni₃P(110)", "family": "joints between two conductors", "design": {"substrate": "Ni3P", "film": "NiSi2", "fit": 1}, "method": "One abrupt interface between two stoichiometric slabs in vacuum, at 0 K, with the film strained to the substrate. Indices are on the axes of each space group's standard setting. Each crystal was relaxed beforehand in r²SCAN+rVV10 in VASP. The learned potential PET-MAD ranked its faces and endings, and with D3 chose the arrangement, and but for magnetic metals and some other magnets set the film's thinning and inner displacements and each slab's far face, which DFT holds as they are. r²SCAN+rVV10 in our DFT code (PAW, 480 eV, dipole correction) relaxed up to 6 Å on each side of the interface, and the same atoms of each slab alone, for up to three pairs of endings. The values are those of the pair with the highest work of separation less the cost of its two cuts, which is the potential's less what the bare slabs gain in DFT.", "check_against_measurements": {"summary": "The works were compared with published values for 30 pairs. The 6 pairs of solid elements, whose values rest on estimated surface energies, were 0.27 J/m² off (root mean square), but the 24 of a metal on a carbide, nitride or boride, mostly measured as liquid drops and then raised by 28% (the median by which the solid metals' calculated surface energies exceed their liquids' measured surface tensions), were 1.3 J/m² too high on average, and their differences hardly beat predicting none (1.15 against 1.26 J/m²). The work functions of 41 faces, nearly all of elements, were 0.31 eV off, and 0.11 eV too low on average. Works between other compounds, and the distance, are unchecked. About a fifth of the library was added after this comparison: most of its magnets, ordered alloys and semimetals, every crystal of over 24 atoms, and those with Pr, Nd or a noble gas.", "properties": {"work of separation": {"bar": "missed, with an error in a change of 1.18 J/m², against a bar of 0.45 and 1.44 for predicting no change", "least_change_taken_as_resolved": "1.45 J/m²"}, "contact potential": {"bar": "missed, with an error in a change of 0.41 eV, against a bar of 0.30 and 0.82 for predicting no change", "least_change_taken_as_resolved": "0.45 eV"}}}, "warnings": ["Nothing tests how far the two crystals would react in time, or whether this interface could be grown. Other faces, endings or oxygen contents can give very different values."], "substrate": {"formula": "Ni3P", "space_group": "I-4", "lattice_lengths_A": [8.844, 8.844, 4.317], "face": "(110)", "cells_in_the_ending": 1, "outer_planes_before_relaxing": "Ni₂, NiP at 0.4 Å, P at 1.0 Å, Ni at 1.3 Å", "on_the_relaxed_bare_face": "each element's outermost atom lies at a depth of 0.0 Å for Ni and 0.2 Å for P", "bare_work_function_eV": 4.89}, "film": {"formula": "NiSi2", "space_group": "Fm-3m", "lattice_lengths_A": [5.375, 5.375, 5.375], "face": "(110)", "cells_in_the_ending": 1, "outer_planes_before_relaxing": "NiSi₂, NiSi₂ at 1.9 Å", "on_the_relaxed_bare_face": "each element's outermost atom lies at a depth of 0.0 Å for Si and 0.1 Å for Ni", "note": "The lattice lengths are the unstrained crystal's, and the bare levels the strained film's.", "bare_work_function_eV": 4.71}, "fit": "4 cells of NiSi₂(110) on 3 of Ni₃P(110), with [1-12] along [1-1-1], in 81.0 Å² and 180 atoms; the film is strained by +0.8% and −1.6% in the plane and +0.6% along its normal", "values": {"work_of_separation_J_per_m2": 2.51, "shortest_distance_across_A": 2.17, "contact_potential_eV": -0.18}, "standard_errors": {}, "definitions": {"work_of_separation_J_per_m2": "The energy to part the interface into two relaxed slabs, with the film still strained.", "shortest_distance_across_A": "The shortest distance between an atom of the substrate and one of the film.", "contact_potential_eV": "The film's work function less the substrate's, on the bare faces that join."}, "search": ["the learned potential PET-MAD, with D3's dispersion, relaxed 32 placings, and has a work of separation of 2.75 J/m² for this one", "Ni₃P ends, before relaxing and in one cell of its face, in Ni₂, NiP at 0.4 Å, P at 1.0 Å, Ni at 1.3 Å", "NiSi₂ ends, before relaxing and in one cell of its face, in NiSi₂, NiSi₂ at 1.9 Å"], "other_endings": [], "bonding": "shortest distance across 2.17 Å (Si–Ni, the film's atom first); contacts within 1.17 times their covalent radii and 0.7 Å of both atoms' shortest: Si–Ni 17.3 per nm² at 2.17–2.74 Å, Ni–Ni 9.9 per nm² at 2.43–2.68 Å", "structure": {"cell_A": [[-2.158, 6.254, 0.0], [-10.792, -6.254, 0.0], [0.0, 0.0, 38.4]], "symbols": "Ni Ni P Ni P Ni Ni Ni Ni Ni Ni P Ni P Ni Ni Ni Ni P Ni P Ni Ni Ni Ni Ni Ni P Ni P Ni Ni Ni Ni P Ni P Ni Ni Ni Ni Ni Ni P Ni P Ni Ni Ni Ni P Ni P Ni Ni Ni Ni Ni Ni P Ni P Ni Ni Ni Ni P Ni P Ni Ni Ni Ni Ni Ni P Ni P Ni Ni Ni Ni P Ni P Ni Ni Ni Ni Ni Ni P Ni P Ni Ni Ni Si Si Ni Si Si Ni Si Si Ni Si Si Ni Si Si Ni Si Si Ni Si Si Ni Si Si Ni Si Si Ni Si Si Ni Si Si Ni Si Si Ni Si Si Ni Si Si Ni Si Si Ni Si Si Ni Si Si Ni Si Si Ni Si Si Ni Si Si Ni Si Si Ni Si Si Ni Si Si Ni Si Si Ni Si Si Ni Si Si Ni Si Si Ni Si Si", "substrate_atoms": 96, "positions_from_the_learned_potential_A": [[-3.12, -0.89, 7.09], [-4.3, 2.96, 7.13], [-3.13, 4.74, 7.26], [-5.37, 0.66, 7.37], [-7.52, 1.2, 7.68], [-6.38, 3.03, 8.16], [-4.31, -0.67, 9.16], [-4.33, 4.32, 9.22], [-4.33, 1.93, 9.52], [-6.49, 0.71, 9.65], [-6.43, 3.34, 10.55], [-3.32, 5.22, 10.88], [-3.32, -0.63, 11.46], [-7.48, 1.64, 11.41], [-4.34, 3.45, 11.78], [-5.3, 1.04, 11.84], [-3.14, 5.22, 13.14], [-6.49, 2.83, 13.14], [-3.15, -1.62, 13.53], [-7.64, 0.67, 13.5], [-5.49, 1.07, 14.12], [-4.28, 2.92, 14.4], [-2.16, -0.65, 15.31], [-4.38, -1.89, 15.38], [-6.58, 2.0, 15.77], [-4.36, 0.74, 15.96], [-4.35, 3.44, 16.75], [-3.37, -0.96, 17.11], [-1.14, -0.49, 17.92], [-5.42, 1.78, 17.68], [-6.6, 3.59, 17.91], [-7.61, 1.1, 18.05], [-11.76, -0.89, 7.09], [-10.77, -3.3, 7.13], [-9.61, -1.52, 7.26], [-1.06, 0.66, 7.37], [-3.2, 1.2, 7.68], [-2.06, 3.03, 8.16], [-2.15, 5.59, 9.16], [-10.81, -1.93, 9.22], [-10.8, -4.32, 9.52], [-2.17, 0.71, 9.65], [-2.12, 3.34, 10.55], [-9.8, -1.03, 10.88], [-11.95, -0.63, 11.46], [-3.16, 1.64, 11.41], [-10.81, -2.8, 11.78], [-0.98, 1.04, 11.84], [-9.61, -1.04, 13.12], [-2.17, 2.81, 13.15], [-11.78, -1.65, 13.52], [-3.36, 0.67, 13.53], [-1.17, 1.06, 14.1], [-10.79, -3.32, 14.53], [-10.76, -0.7, 15.27], [-2.21, 4.32, 15.36], [-2.25, 1.95, 15.76], [-10.81, -5.59, 15.93], [-10.57, -2.88, 17.05], [-11.92, -1.03, 17.05], [-9.7, -0.6, 17.82], [-1.04, 1.7, 17.61], [-2.21, 3.52, 17.78], [-3.22, 1.05, 18.12], [-7.44, -0.89, 7.09], [-6.45, -3.3, 7.13], [-5.29, -1.52, 7.26], [-9.69, 0.66, 7.37], [-9.67, -5.05, 7.68], [-8.54, -3.22, 8.16], [-8.63, -0.67, 9.16], [-6.49, -1.93, 9.22], [-8.64, 1.93, 9.52], [-10.81, 0.71, 9.65], [-8.59, -2.91, 10.55], [-5.48, -1.03, 10.88], [-7.63, -0.63, 11.46], [-9.64, -4.61, 11.41], [-6.5, -2.8, 11.78], [-9.61, 1.04, 11.84], [-5.31, -1.03, 13.13], [-8.68, -3.43, 13.15], [-7.47, -1.63, 13.53], [-9.83, -5.6, 13.53], [-9.81, 1.05, 14.06], [-6.44, -3.35, 14.37], [-6.48, -0.64, 15.29], [-8.66, -1.94, 15.38], [-8.72, -4.31, 15.71], [-8.65, 0.65, 15.84], [-6.52, -2.86, 16.7], [-7.66, -1.04, 17.11], [-5.62, -0.44, 17.8], [-9.68, 1.66, 17.48], [-8.43, -2.82, 18.37], [-9.6, -5.3, 18.05], [-10.77, -0.64, 31.2], [-2.2, 4.87, 31.31], [-2.06, 0.11, 31.31], [-3.22, 5.61, 29.25], [-1.07, 1.69, 29.41], [-11.84, 0.15, 29.41], [-10.77, -0.64, 27.46], [-2.14, 4.81, 27.45], [-2.14, 0.16, 27.45], [-3.22, 5.61, 25.56], [-1.07, 1.69, 25.56], [-11.84, 0.15, 25.56], [-10.78, -0.62, 23.69], [-2.13, 4.8, 23.68], [-2.13, 0.15, 23.66], [-3.21, 5.56, 21.83], [-1.04, 1.66, 21.77], [-11.88, 0.2, 21.82], [-10.85, -0.51, 20.01], [-2.16, 4.81, 19.75], [-2.06, 0.08, 19.94], [-2.13, 2.49, 31.2], [-4.36, 1.74, 31.31], [-6.38, 3.23, 31.31], [-5.38, 2.48, 29.25], [-3.22, -1.44, 29.41], [-3.21, 3.28, 29.41], [-2.14, 2.48, 27.46], [-4.3, 1.68, 27.45], [-6.45, 3.28, 27.45], [-5.38, 2.48, 25.56], [-3.23, -1.44, 25.56], [-3.21, 3.27, 25.56], [-2.14, 2.47, 23.68], [-4.3, 1.67, 23.68], [-6.44, 3.27, 23.67], [-5.35, 2.45, 21.81], [-3.21, -1.46, 21.75], [-3.14, 3.26, 21.73], [-2.01, 2.44, 19.94], [-4.25, 1.66, 20.0], [-6.45, 3.23, 20.02], [-4.29, -0.64, 31.2], [-6.52, -1.38, 31.31], [-8.54, 0.11, 31.31], [-7.54, -0.64, 29.25], [-7.54, 1.69, 29.41], [-5.37, 0.15, 29.41], [-4.3, -0.64, 27.46], [-6.46, -1.45, 27.45], [-8.61, 0.16, 27.45], [-7.54, -0.65, 25.56], [-7.55, 1.69, 25.56], [-5.37, 0.15, 25.56], [-4.3, -0.66, 23.66], [-6.47, -1.43, 23.65], [-8.61, 0.15, 23.65], [-7.54, -0.62, 21.75], [-7.57, 1.7, 21.75], [-5.36, 0.09, 21.73], [-4.26, -0.7, 19.91], [-6.57, -1.38, 19.67], [-8.66, 0.2, 19.87], [-8.61, 2.49, 31.2], [-8.68, -4.51, 31.31], [-10.7, -3.02, 31.31], [-9.69, -3.77, 29.25], [-9.7, -1.44, 29.41], [-7.53, -2.97, 29.41], [-8.62, 2.48, 27.46], [-8.61, -4.57, 27.45], [-10.77, -2.97, 27.45], [-9.69, -3.77, 25.56], [-9.71, -1.44, 25.56], [-7.52, -2.98, 25.56], [-8.61, 2.49, 23.66], [-8.62, -4.55, 23.68], [-10.78, -2.95, 23.68], [-9.72, -3.71, 21.85], [-9.74, -1.4, 21.75], [-7.55, -2.94, 21.77], [-6.48, -3.68, 19.91], [-8.68, -4.47, 19.99], [-10.59, -2.77, 19.5]], "relaxed_positions_A": [[-3.12, -0.89, 7.09], [-4.3, 2.96, 7.13], [-3.13, 4.74, 7.26], [-5.37, 0.66, 7.37], [-7.52, 1.2, 7.68], [-6.38, 3.03, 8.16], [-4.31, -0.67, 9.16], [-4.33, 4.32, 9.22], [-4.33, 1.93, 9.52], [-6.49, 0.71, 9.65], [-6.43, 3.34, 10.55], [-3.32, 5.22, 10.88], [-3.32, -0.63, 11.46], [-7.48, 1.64, 11.41], [-4.34, 3.45, 11.78], [-5.3, 1.04, 11.84], [-3.14, 5.21, 13.15], [-6.48, 2.82, 13.16], [-3.16, -1.63, 13.54], [-7.63, 0.66, 13.51], [-5.47, 1.06, 14.13], [-4.28, 2.92, 14.42], [-2.15, -0.67, 15.33], [-4.37, -1.91, 15.4], [-6.56, 1.98, 15.78], [-4.34, 0.74, 15.99], [-4.33, 3.41, 16.76], [-3.35, -0.98, 17.15], [-1.12, -0.53, 17.92], [-5.41, 1.76, 17.69], [-6.61, 3.56, 17.88], [-7.62, 1.11, 18.08], [-11.76, -0.89, 7.09], [-10.77, -3.3, 7.13], [-9.61, -1.52, 7.26], [-1.06, 0.66, 7.37], [-3.2, 1.2, 7.68], [-2.06, 3.03, 8.16], [-2.15, 5.59, 9.16], [-10.81, -1.93, 9.22], [-10.8, -4.32, 9.52], [-2.17, 0.71, 9.65], [-2.12, 3.34, 10.55], [-9.8, -1.03, 10.88], [-11.95, -0.63, 11.46], [-3.16, 1.64, 11.41], [-10.81, -2.8, 11.78], [-0.98, 1.04, 11.84], [-9.6, -1.04, 13.13], [-2.17, 2.8, 13.16], [-11.79, -1.65, 13.53], [-3.34, 0.66, 13.54], [-1.15, 1.06, 14.11], [-10.78, -3.32, 14.52], [-10.76, -0.72, 15.27], [-2.2, 4.31, 15.39], [-2.25, 1.92, 15.76], [-10.8, -5.61, 15.92], [-10.55, -2.87, 17.04], [-11.89, -1.03, 17.07], [-9.7, -0.6, 17.85], [-1.02, 1.67, 17.57], [-2.17, 3.49, 17.81], [-3.18, 1.01, 18.17], [-7.44, -0.89, 7.09], [-6.45, -3.3, 7.13], [-5.29, -1.52, 7.26], [-9.69, 0.66, 7.37], [-9.67, -5.05, 7.68], [-8.54, -3.22, 8.16], [-8.63, -0.67, 9.16], [-6.49, -1.93, 9.22], [-8.64, 1.93, 9.52], [-10.81, 0.71, 9.65], [-8.59, -2.91, 10.55], [-5.48, -1.03, 10.88], [-7.63, -0.63, 11.46], [-9.64, -4.61, 11.41], [-6.5, -2.8, 11.78], [-9.61, 1.04, 11.84], [-5.3, -1.03, 13.14], [-8.67, -3.44, 13.16], [-7.47, -1.63, 13.54], [-9.82, -5.6, 13.53], [-9.78, 1.04, 14.07], [-6.43, -3.34, 14.38], [-6.47, -0.66, 15.31], [-8.65, -1.95, 15.41], [-8.73, -4.32, 15.69], [-8.64, 0.64, 15.86], [-6.53, -2.88, 16.71], [-7.65, -1.03, 17.14], [-5.61, -0.47, 17.81], [-9.72, 1.64, 17.48], [-8.45, -2.83, 18.39], [-9.63, -5.3, 18.08], [-10.77, -0.61, 31.28], [-2.2, 4.9, 31.39], [-2.06, 0.13, 31.39], [-3.22, 5.64, 29.33], [-1.07, 1.71, 29.48], [-11.85, 0.18, 29.49], [-10.77, -0.62, 27.53], [-2.14, 4.83, 27.53], [-2.14, 0.18, 27.53], [-3.22, 5.63, 25.64], [-1.07, 1.72, 25.64], [-11.84, 0.17, 25.64], [-10.78, -0.59, 23.77], [-2.14, 4.82, 23.74], [-2.13, 0.16, 23.72], [-3.2, 5.59, 21.89], [-1.05, 1.69, 21.81], [-11.88, 0.23, 21.87], [-10.86, -0.5, 20.04], [-2.17, 4.8, 19.8], [-2.03, 0.09, 19.96], [-2.13, 2.52, 31.28], [-4.36, 1.77, 31.39], [-6.38, 3.26, 31.39], [-5.38, 2.51, 29.33], [-3.22, -1.42, 29.48], [-3.21, 3.31, 29.49], [-2.14, 2.51, 27.53], [-4.3, 1.71, 27.53], [-6.46, 3.31, 27.53], [-5.38, 2.51, 25.64], [-3.23, -1.41, 25.64], [-3.21, 3.3, 25.64], [-2.15, 2.49, 23.76], [-4.31, 1.69, 23.72], [-6.44, 3.28, 23.72], [-5.35, 2.48, 21.84], [-3.21, -1.43, 21.79], [-3.15, 3.29, 21.79], [-2.05, 2.46, 20.01], [-4.28, 1.7, 19.99], [-6.49, 3.27, 20.03], [-4.29, -0.61, 31.28], [-6.52, -1.36, 31.39], [-8.54, 0.13, 31.39], [-7.54, -0.62, 29.33], [-7.54, 1.71, 29.48], [-5.37, 0.18, 29.49], [-4.3, -0.62, 27.53], [-6.46, -1.42, 27.53], [-8.61, 0.18, 27.53], [-7.54, -0.62, 25.64], [-7.55, 1.72, 25.64], [-5.37, 0.17, 25.64], [-4.3, -0.64, 23.73], [-6.48, -1.4, 23.7], [-8.61, 0.17, 23.71], [-7.55, -0.6, 21.81], [-7.57, 1.73, 21.8], [-5.36, 0.12, 21.77], [-4.26, -0.66, 19.96], [-6.55, -1.37, 19.73], [-8.68, 0.22, 19.92], [-8.61, 2.52, 31.28], [-8.68, -4.48, 31.39], [-10.7, -2.99, 31.39], [-9.69, -3.75, 29.33], [-9.7, -1.42, 29.48], [-7.53, -2.95, 29.49], [-8.62, 2.51, 27.53], [-8.61, -4.55, 27.53], [-10.77, -2.94, 27.53], [-9.7, -3.75, 25.64], [-9.71, -1.41, 25.64], [-7.52, -2.95, 25.64], [-8.61, 2.51, 23.75], [-8.63, -4.51, 23.73], [-10.78, -2.92, 23.74], [-9.72, -3.68, 21.91], [-9.75, -1.37, 21.8], [-7.54, -2.92, 21.83], [-6.5, -3.68, 19.99], [-8.7, -4.45, 20.03], [-10.62, -2.75, 19.5]], "largest_force_eV_per_A": 0.024}, "run_times": ["structure search with the learned potential PET-MAD and D3 (180 atoms): 278 s on 16 vCPUs (Intel Xeon).", "r²SCAN+rVV10 relaxation of a slab in our DFT code, 3 runs (84 to 180 atoms): 69 to 748 s each on 16 vCPUs (AMD EPYC).", "r²SCAN+rVV10 single point of a slab in our DFT code (180 atoms): 248 s on 60 vCPUs (AMD EPYC).", "r²SCAN+rVV10 single point of a slab in our DFT code, 2 runs (84 to 96 atoms): 113 to 312 s each on 16 vCPUs (AMD EPYC, Intel Xeon)."]}